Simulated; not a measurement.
{"formula": "Na2NiO2", "space_group": "Cmc2_1", "property": "phonon spectrum", "method": {"name": "harmonic phonons by finite displacements in r²SCAN+U", "program": "The DFT code for the forces and phonopy 4.13 for the interpolation, with our own scripts for the force constants and sums", "known_error": "In our tests of r²SCAN on insulators without moments, the highest optical frequency at Γ, without any longitudinal shift, was typically 1.3% from the measured one (91 crystals) and the entropy at 298 K 1.2% (62), with nine in ten within about 6 and 4%, but one soft polar mode was 30% too low."}, "notes": ["The force constants are from frozen waves at 14 distinct wavevectors, on a superlattice that is at least 11 Å across.", "The LO–TO splitting is from Born charges and ε∞ found by perturbation theory with r²SCAN+U.", "The optical frequencies at Γ are without the shift of the longitudinal modes.", "The sums over the modes are given whether or not the crystal survives to each temperature, and leave out anharmonicity and thermal expansion.", "An instability between the calculated wavevectors could be missed, as could a weak one to a uniform strain.", "The Debye temperature is that of a Debye spectrum with the same mean frequency, and can lie far from the usual one, which rests on the sound waves.", "The dispersion's lines are in the reciprocal axes of the conventional cell, and run from Γ up to the wave that doubles the primitive cell. A point with * is interpolated, which is least sure for the lowest branches, and can make a real mode imaginary. At ζ = 0 the longitudinal modes have their shift for that direction.", "Wavevectors q are in the reciprocal axes of the conventional cell. After ≡ comes the shortest equivalent one.", "The remaining notes are on the crystal's structure and ground state.", "In a compound of low-spin Fe, Co or Ni without moments, the gap in r²SCAN+U can be too wide as well as too narrow."], "values": {"has_imaginary_modes": false, "highest_frequency_cm-1": 678, "optical_frequencies_at_gamma_cm-1": [34, 119, 146, 146, 157, 166, 170, 175, 189, 207, 223, 238, 240, 255, 282, 286, 321, 377, 382, 483, 484, 539, 539, 586, 601, 603, 619], "highest_longitudinal_frequency_at_gamma_cm-1": 678, "frequencies_at_zone_boundary_cm-1": {"q = (0, 0, 1/2)": [24, 24, 73, 73, 106, 106, 146, 146, 168, 168, 195, 195, 217, 217, 253, 253, 273, 273, 302, 302, 391, 391, 483, 483, 539, 539, 595, 595, 625, 625], "q = (1, 0, 0) ≡ (0, 1, 0)": [74, 78, 99, 107, 110, 125, 130, 139, 158, 163, 169, 174, 190, 193, 216, 248, 287, 290, 302, 310, 386, 387, 480, 482, 540, 543, 594, 608, 629, 642], "q = (1, 0, 1/2) ≡ (0, 1, 1/2)": [76, 76, 98, 98, 122, 122, 134, 134, 163, 163, 164, 164, 203, 203, 234, 234, 282, 282, 305, 305, 387, 387, 481, 481, 541, 541, 610, 610, 626, 626], "q = (1/2, 1/2, 0)": [132, 163, 169, 175, 185, 193, 216, 218, 227, 232, 232, 238, 262, 263, 277, 283, 291, 294, 344, 356, 380, 381, 459, 461, 542, 546, 551, 554, 592, 599], "q = (1/2, 1/2, 1/2)": [155, 155, 168, 168, 188, 188, 215, 215, 230, 230, 231, 231, 267, 267, 282, 282, 291, 291, 350, 350, 381, 381, 460, 460, 544, 544, 553, 553, 596, 596]}, "dispersion_cm-1": {"(ζ, 0, 0)": {"ζ = 0": [0, 0, 0, 34, 119, 146, 147, 157, 166, 175, 189, 191, 207, 223, 238, 240, 255, 282, 286, 321, 377, 382, 483, 484, 539, 586, 601, 603, 619, 678], "ζ = 1/2": [132, 163, 170, 174, 184, 194, 218, 219, 225, 232, 232, 237, 258, 269, 274, 284, 291, 294, 344, 356, 380, 381, 459, 461, 544, 547, 550, 552, 592, 600], "ζ = 1": [74, 78, 99, 107, 110, 125, 130, 139, 158, 163, 169, 174, 190, 193, 216, 248, 287, 290, 302, 310, 386, 387, 480, 482, 540, 543, 594, 608, 629, 642]}, "(0, ζ, 0)": {"ζ = 0": [0, 0, 0, 34, 119, 146, 146, 157, 166, 170, 175, 189, 211, 228, 238, 252, 282, 285, 286, 324, 382, 393, 483, 484, 539, 539, 586, 603, 605, 662], "ζ = 1/2": [49, 58, 60, 83, 104, 140, 143, 144, 159, 162, 170, 188, 211, 215, 220, 250, 283, 289, 299, 309, 385, 390, 481, 483, 539, 541, 590, 606, 614, 655], "ζ = 1": [74, 78, 99, 107, 110, 125, 130, 139, 158, 163, 169, 174, 190, 193, 216, 248, 287, 290, 302, 310, 386, 387, 480, 482, 540, 543, 594, 608, 629, 642]}, "(0, 0, ζ)": {"ζ = 0": [0, 0, 0, 34, 119, 146, 146, 157, 166, 170, 177, 207, 209, 223, 240, 255, 265, 283, 291, 321, 377, 400, 483, 484, 539, 539, 591, 601, 619, 630], "ζ = 1/4*": [13, 32, 37, 55, 104, 144, 146, 146, 167, 170, 185, 199, 211, 225, 242, 262, 262, 280, 294, 314, 383, 398, 483, 483, 539, 539, 592, 599, 621, 629], "ζ = 1/2": [24, 24, 73, 73, 106, 106, 146, 146, 168, 168, 195, 195, 217, 217, 253, 253, 273, 273, 302, 302, 391, 391, 483, 483, 539, 539, 595, 595, 625, 625]}}, "density_of_states": {"bin_width_cm-1": 40, "percent_of_modes": [0, 2, 4, 8, 15, 15, 13, 8, 5, 4, 0, 1, 5, 8, 6, 6, 1]}, "mean_frequency_cm-1": 313, "mean_frequency_by_element_cm-1": {"Na": 215, "Ni": 279, "O": 428}, "debye_temperature_of_the_mean_frequency_K": 601, "widest_gap_cm-1": 59, "branch_groups": [{"branches": 22, "range_cm-1": [0, 400], "kinetic_energy_percent": {"Na": 54, "O": 23, "Ni": 23}}, {"branches": 2, "range_cm-1": [459, 518], "kinetic_energy_percent": {"O": 88, "Ni": 11}}, {"branches": 6, "range_cm-1": [527, 678], "kinetic_energy_percent": {"O": 86, "Ni": 13}}], "zero_point_energy_meV_per_atom": 58.3, "vibrational_free_energy_meV_per_atom": {"50 K": 58, "100 K": 57, "200 K": 47, "298 K": 30, "600 K": -62, "1000 K": -240}, "vibrational_entropy_J_per_K_mol_atoms": {"50 K": 0.9, "100 K": 4.6, "200 K": 13.5, "298 K": 20.9, "600 K": 36.4, "1000 K": 48.6}, "isochoric_heat_capacity_J_per_K_mol_atoms": {"50 K": 2.5, "100 K": 8.8, "200 K": 16.6, "298 K": 20.2, "600 K": 23.5, "1000 K": 24.4}, "isochoric_specific_heat_at_298_K_J_per_g_K": 0.74, "mean_on_site_force_constant_N_per_m": {"Na": 68, "Ni": 349, "O": 199}, "rms_displacement_along_one_axis_at_298_K_Å": {"Na": 0.105, "Ni": 0.074, "O": 0.092}, "rms_displacement_along_one_axis_at_0_K_Å": {"Na": 0.062, "Ni": 0.038, "O": 0.057}, "rms_displacement_by_axis_at_298_K_Å": {"Na": {"a": 0.106, "b": 0.103, "c": 0.107}, "Ni": {"a": 0.069, "b": 0.074, "c": 0.08}, "O": {"a": 0.079, "b": 0.091, "c": 0.104}}}, "structure": {"cell": {"a": 2.811, "b": 10.034, "c": 8.233}, "sites": [["Na", "4a", 0, 0.1041, 0], ["Na", "4a", 0, 0.3501, 0.1781], ["Ni", "4a", 0, 0.3785, 0.8459], ["O", "4a", 0, 0.0199, 0.2578], ["O", "4a", 0, 0.2212, 0.4406]], "relaxed_in": "r²SCAN+U (U = 2.4 eV on Ni)", "starting_structure": "a measured one from the Crystallography Open Database"}, "ground_state": {"method": "r²SCAN+U", "program": "dft", "energy_above_hull_meV_per_atom": 0, "magnetic_order": "none"}, "notes_on_the_results": {"notes": ["The zone's boundary is listed only where a wave doubles the cell. The softest mode there has 44% of its kinetic energy on Ni, 33% on Na and 23% on O, and moves the atoms mostly along a."]}, "run_times": {"this_property": ["r²SCAN+U single point, 21 runs (10 atoms, 192 k-points): 15 to 20 s each on 4 vCPUs (AMD EPYC), summing to 6.2 min.", "r²SCAN+U single point, 156 runs: from 7 s (20 atoms, 96 k-points) to 50 s (40 atoms, 48 k-points) on 16 vCPUs, summing to 56 min.", "r²SCAN+U DFPT permittivity and Born charges with their ground state (10 atoms, 144 k-points, further k-points of its own for the field's response): 17 s on 16 vCPUs (AMD EPYC).", "phonopy, phonon spectrum and thermal properties from given force constants (10 atoms): 3 s on 4 vCPUs (AMD EPYC).", "phonopy, phonon density of states from given force constants (10 atoms): 3 s on 4 vCPUs (AMD EPYC).", "phonopy, phonon dispersion from given force constants (10 atoms): 2 s on 4 vCPUs (AMD EPYC).", "Together these used 15 vCPU-hours."]}}